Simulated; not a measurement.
{"formula": "Ba2CdCl6", "space_group": "P2_1/c", "property": "band gap", "method": {"name": "HSE06, without phonons or spin–orbit coupling, but for the values that name the coupling", "program": "dft"}, "structure": {"cell": {"a": 6.513, "b": 8.124, "c": 11.405, "beta": 122.7}, "sites": [["Ba", "4e", 0.2893, 0.1084, 0.7399], ["Cd", "2a", 0, 0, 0], ["Cl", "4e", 0.1663, 0.0251, 0.2613], ["Cl", "4e", 0.2057, 0.7014, 0.0525], ["Cl", "4e", 0.3869, 0.1639, 0.0493]], "relaxed_in": "r²SCAN+rVV10", "starting_structure": "a calculated one from the Alexandria database"}, "values": {"band_gap_eV": 5.68, "gap_type": "direct", "valence_top_at": "Γ", "conduction_bottom_at": "Γ", "least_direct_gap_eV": 5.68, "band_gap_with_spin_orbit_eV": 5.67}, "ground_state": {"method": "r²SCAN+rVV10", "program": "dft", "energy_above_hull_meV_per_atom": 12, "band_gap_eV": 4.89, "magnetic_order": "none"}, "notes_on_the_results": {"notes": ["The gap with spin–orbit coupling is HSE06's, less the 0.01 eV that the coupling takes from the gap in r²SCAN on this structure."], "on_the_method": {"known_error": "In our tests on ten ionic halides to which it gave 4 to 6 eV, HSE06 was 1.1 to 2.6 eV narrower than the measured band gap."}}, "run_times": {"this_property": ["HSE06 single point with band energies (18 atoms, 12 k-points, bands at 6 k-points): 15 s on 16 vCPUs (AMD EPYC).", "r²SCAN single point (18 atoms, 24 k-points): 15 s on 4 vCPUs (Intel Xeon).", "r²SCAN single point (18 atoms, 72 k-points): 7 s on 16 vCPUs (AMD EPYC).", "r²SCAN single point with band energies (18 atoms, 24 k-points, bands at 56 k-points): 9 s on 16 vCPUs (AMD EPYC).", "r²SCAN single point with band energies (18 atoms, 24 k-points, bands at 5 k-points): 27 s on 4 vCPUs (Intel Xeon).", "r²SCAN+SOC single point with band energies (18 atoms, 24 k-points, with a search for the band edges over many further k-points): 13 s on 16 vCPUs (AMD EPYC).", "Together these used 15 vCPU-minutes.", "Of these, the runs added for a study of the band edges with spin–orbit coupling (methods run: r²SCAN, r²SCAN+SOC) used 11 vCPU-minutes.", "A calculation may also rest on runs that weren't added for it."]}}